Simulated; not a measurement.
{"formula": "SrAu3Al3", "space_group": "P2_1/m", "property": "Bader charges", "method": {"name": "r²SCAN, with Bader's analysis of the density", "program": "our DFT code", "known_error": "In our tests on over 100 crystals, our DFT code's and VASP's mean charges of an element differed by 0.01 e in the median, and by about 0.3 e at most, in perchlorates, where our DFT code's match a calculation with all the electrons."}, "notes": ["Sites are numbered by element in the order of the structure's list, and are given only where an element's atoms differ by 0.05 e or more.", "A Bader charge is not an oxidation state: in a salt it's usually smaller, and in an alloy it also counts how the atoms share the space.", "Our own script averages the atoms' charges, and gives any maximum of the density on a bond between two like atoms of a non-metal or metalloid to those atoms.", "Electrons between the atoms, as in an electride, count as an atom's unless the density has a maximum there.", "The values leave out spin–orbit coupling."], "values": {"mean_charges_e": {"Sr": 1.45, "Au": -2.09, "Al": 1.6}, "charges_of_unlike_sites_e": {"Au1": -2.54, "Au2": -1.85, "Au3": -1.88}, "mean_basin_volumes_Å3": {"Sr": 20.1, "Au": 32.6, "Al": 9.5}}, "structure": {"cell": {"a": 7.597, "b": 4.533, "c": 9.177, "beta": 111.99}, "sites": [["Sr", "2e", 0.0597, 0.25, 0.2173], ["Au", "2e", 0.3027, 0.25, 0.9745], ["Au", "2e", 0.5664, 0.25, 0.6063], ["Au", "2e", 0.8723, 0.25, 0.4723], ["Al", "2e", 0.2284, 0.25, 0.6764], ["Al", "2e", 0.5247, 0.25, 0.294], ["Al", "2e", 0.6157, 0.25, 0.8996]], "relaxed_in": "r²SCAN", "starting_structure": "a calculated one from the Alexandria database"}, "ground_state": {"method": "r²SCAN", "program": "our DFT code", "energy_above_hull_meV_per_atom": 95, "magnetic_order": "none"}, "notes_on_the_results": {"notes": ["The remaining notes are on the crystal's structure and ground state.", "Another structure of this formula, one built by analogy with a form of SrAu₃In₃, in space group Pmmn, lies 79 meV per atom below the crystal."]}, "run_times": {"this_property": ["Our DFT code, r²SCAN single point with Bader charges (14 atoms, 324 k-points): 25 s on 16 vCPUs (Intel Xeon)."]}}